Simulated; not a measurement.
{"formula": "Y3Mg3PtGa2", "space_group": "P-62m", "property": "Bader charges", "method": {"name": "r²SCAN, with Bader's analysis of the density", "program": "our DFT code", "known_error": "In our tests on over 100 crystals, our DFT code's and VASP's mean charges of an element differed by 0.01 e in the median, and by about 0.3 e at most, in perchlorates, where our DFT code's match a calculation with all the electrons."}, "notes": ["A Bader charge is not an oxidation state: in a salt it's usually smaller, and in an alloy it also counts how the atoms share the space.", "Our own script averages the atoms' charges, and gives any maximum of the density on a bond between two like atoms of a non-metal or metalloid to those atoms.", "Electrons between the atoms, as in an electride, count as an atom's unless the density has a maximum there.", "The values leave out spin–orbit coupling."], "structure": {"cell": {"a": 7.302, "c": 4.31}, "sites": [["Y", "3f", 0.4115, 0, 0], ["Mg", "3g", 0.7613, 0, 0.5], ["Pt", "1a", 0, 0, 0], ["Ga", "2d", "1/3", "2/3", 0.5]], "relaxed_in": "r²SCAN", "starting_structure": "a calculated one from the Open Quantum Materials Database"}, "values": {"mean_charges_e": {"Y": 1.56, "Mg": 1.41, "Pt": -3.69, "Ga": -2.6}, "mean_basin_volumes_Å3": {"Y": 17.7, "Mg": 7.6, "Pt": 46.0, "Ga": 38.5}}, "ground_state": {"method": "r²SCAN", "program": "our DFT code", "energy_above_hull_meV_per_atom": 0, "magnetic_order": "none"}, "run_times": {"this_property": ["Our DFT code, r²SCAN single point with Bader charges (9 atoms, 588 k-points): 28 s on 4 vCPUs (AMD EPYC)."]}}